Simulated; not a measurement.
{"film": "amorphous Ga₂O₃", "defect": "one added H", "method": "Plane-wave PAW DFT in VASP 6.6.1, with the potentials In_d, Ga_d_GW, Zn, O and H, at 450 eV, in a periodic amorphous cell of about 72 metal atoms, made self-consistent at the one k-point (¼, ¼, ¼). Each run begins with a rough one in PBEsol, which in a charged cell gives a BRMIX warning, as it starts from neutral atoms. Every run is a single point at a structure that r²SCAN relaxed in our DFT code, in a cell that a learned potential had quenched. A defect's structure is a minimum from a search about one site. It needn't be the lowest there, nor its charge the stable one. The cell has one defect for about 100 O, and a uniform background cancels any charge. Its O are matched to the perfect film's by the least movement, which also names any vacant site, and a distance from the defect is from the nearest of that site and its H. r²SCAN and LAK are meta-GGAs, and HSE06 is a screened hybrid. A shift is a core electron's binding energy, as XPS sees it, less its element's mean in the perfect cell. An initial-state shift has no hole, and is that of the depth of r²SCAN's 1s level, for the metals too. A shift with the hole comes from the cost in total energy of taking an electron from one atom's O 1s, In 3d, Ga 2p or Zn 2p shell and out of the cell, while the valence electrons relax, without spin, and the atoms and the other core electrons are held. That cost less the 1s level's depth is set against its mean over eight O, or two atoms of that metal, drawn at random from the perfect cell, and the difference is added to the initial-state shift. A defect's cell is aligned with the perfect one on the levels of the half of the atoms that lie furthest from the defect. The atoms described are any hydroxyl's O, the nearest metal to any H on metal and, where electrons are trapped, the nearby metal or pair of metals whose spheres gain most s electrons in r²SCAN. Beside an H, those must also match the metals that hold the electrons in our DFT code. If that leaves no O or no metal, the most changed one is added, which is that within 4 Å whose 1s level the defect moves most, up or down. In, Ga and Zn count as bonded to O within 2.65, 2.35 and 2.5 Å, and to H within 2.45, 2.2 and 2.25, and H to O within 1.3.", "film's_making": "The film is modelled by 8 cubic, periodic and stoichiometric cells of 180 atoms, with no surface and no hydrogen of their own. A learned potential cooled each from a melt, at 10 K/ps from 1,900 to 700 K, at no pressure. r²SCAN relaxed the cells to zero pressure, though a cube keeps a shear stress of about 1 GPa, and aged them: it put a vacancy (neutral, and +2) or a proton at each O, or a hydride beside each metal atom, relaxed, undid that and relaxed again, and kept any form that was over 0.04 eV lower with no O–O or metal–metal bond. A wider search can still find lower ones. A sputtered or ALD film isn't made so, and its structure may differ.", "known_errors": "An initial-state shift can have the wrong sign beside a defect: in our first 450 or so defects, r²SCAN's hole added 0.4 to 1.0 eV at a hydroxyl, and took 0.3 to 1.0 eV from a metal with trapped electrons, 0.2 ± 0.1 from a hydride's metal and 0.1 ± 0.2 from an O beside a vacancy. Beside a charged defect that was alone, with no free carriers, the shifts would be roughly 0.2 eV higher for each positive charge and lower for each negative one, which can be 100% of them, and that isn't added. The few drawn atoms leave the zero of the shifts with a hole unsure by about 0.04 eV, or 8% of a shift of 0.5 eV. In five defects' cells, a cutoff of 600 eV or four k-points moved r²SCAN's shifts by at most 0.01 eV, or 2% of their mean size. Between gases, such shifts were within about 5% of those of PySCF with all electrons, though each metal had only two or three gases. No larger cell was tried, and no second code has repeated a film.", "lab_check": "Against hydroxyls' measured O 1s shifts in eight crystalline hydroxides and oxyhydroxides, r²SCAN's were 14% (0.16 eV) off on average, mostly too small, which passes our bar of 25%. LAK's and HSE06's were 12% off. In amorphous InGaZnO₄, ZnGa₂O₄ and ZnAl₂O₄, seven separations of O 1s from a metal's line, less the same in that metal's own oxide, were 92% (0.23 eV) off in r²SCAN, which misses that bar, though the sources themselves scatter by 0.1 to 0.3 eV. The shifts of metal–metal bonds in GaSe and InSe had the right sign and were 33% too small, but are too few for a test. No shift at a vacancy or a hydride was checked.", "series": "XPS shifts: added H atoms in amorphous Ga₂O₃", "cell": {"name": "cell 6, site 102", "atoms_with_no_defect": "Ga72 O108", "side_Å": 12.91, "film's_density_g/cm³": 5.26}, "charge": "−1", "hydrogen_is": "a hydroxyl", "atoms_within_4_Å_of_the_defect_or_described_below,_by_their_numbers_in_this_cell,_xyz_in_Å": "H 180: 0.00 0.00 0.00; O 117: -0.66 -0.08 -0.70; Ga 70: -1.17 -1.95 -0.97; O 97: 0.50 -2.49 -0.34; Ga 18: -2.00 1.32 -1.04; O 133: 1.54 2.03 0.91; O 147: -1.01 2.67 -0.03; O 110: 1.73 0.00 -2.30; O 146: -2.21 -1.66 0.84; O 161: 2.80 -0.50 0.49; Ga 19: 0.03 0.15 -2.92; O 86: -0.57 1.17 2.65; Ga 26: 2.33 -1.73 -1.23; Ga 5: 0.74 3.07 -0.41; O 102: -1.21 1.50 -2.71; O 115: -2.97 1.36 0.70; O 88: -0.79 -1.48 -2.93; Ga 71: 1.19 1.71 2.69; Ga 39: -1.63 2.44 1.74; O 74: -3.25 -0.22 -1.49; Ga 68: 3.31 1.32 0.76; Ga 59: -3.41 -0.33 1.27; O 174: 1.07 2.74 -2.21; Ga 56: 2.60 1.61 -2.39; O 93: -0.72 -1.84 3.34; Ga 66: -1.39 -0.15 3.67", "about_this_form": ["A wider search in r²SCAN has since found a lower form at this site and charge.", "In r²SCAN this form's highest filled level lies over the conduction edge or within 0.3 eV of it, so in a larger cell the band may take its electrons.", "Its H is bonded as at charge +1, and metals nearby trap the two further electrons. Except in Ga-rich films with no In, such forms nearly always lie over their site's form at +1 in HSE06, even with the Fermi level at the conduction edge."], "atoms": [{"line": "O 1s of atom 117", "is": "a hydroxyl's O", "neighbours_(and_how_many_O_each_metal_has)": "Ga at 1.96 Å (5 O), Ga at 1.97 Å (6 O), Ga at 2.33 Å (5 O); H at 0.966 Å", "from_the_defect_Å": 0.97, "in_the_perfect_film": "Ga at 1.91 Å (4 O), Ga at 1.95 Å (5 O), Ga at 1.97 Å (6 O), Ga at 2.28 Å (5 O)", "moved_from_there_Å": 0.15, "initial-state_shift_in_r²SCAN_eV": 0.43, "of_which_the_change_from_the_perfect_film_eV": 0.72, "shift_with_the_hole_eV": {"r²SCAN": 1.06, "LAK": 1.16, "HSE06": 1.02}}, {"line": "Ga 2p of atom 26", "is": "a metal with a share of the trapped electrons", "neighbours": "O at 2.11, 2.17 and 2.18 Å; nearest metal Ga at 3.08 Å", "from_the_defect_Å": 3.15, "in_the_perfect_film": "O at 1.83, 1.86, 1.89 and 1.91 Å; nearest metal Ga at 2.85 Å", "moved_from_there_Å": 1.61, "s_electrons_gained_in_r²SCAN": 0.33, "initial-state_shift_in_r²SCAN_eV": -0.91, "of_which_the_change_from_the_perfect_film_eV": -1.24, "shift_with_the_hole_eV": {"r²SCAN": -1.69, "LAK": -1.67, "HSE06": -1.89}}], "other_atoms_within_4_Å": {"columns": "the atom (and its neighbours), its distance from the defect in Å, its initial-state shift in r²SCAN, and the change in that from the perfect film, in eV", "rows": ["Ga 70 (5 O) 2.48 -0.07 -0.06", "O 97 (Ga3) 2.57 -0.54 -0.59", "Ga 18 (6 O) 2.61 -0.52 -0.12", "O 133 (Ga3) 2.71 -0.02 -0.05", "O 147 (Ga3) 2.85 -0.36 -0.02", "O 110 (Ga3) 2.88 -0.48 -0.81", "O 146 (Ga3) 2.89 -0.25 -0.07", "O 161 (Ga3) 2.89 -0.58 -0.95", "Ga 19 (5 O) 2.92 -0.44 -0.29", "O 86 (Ga3) 2.96 0.70 0.00", "Ga 5 (4 O) 3.19 -0.15 0.00", "O 102 (Ga3) 3.33 -0.60 -0.15", "O 115 (Ga4) 3.35 0.42 -0.05", "O 88 (Ga3) 3.37 -0.38 0.03", "Ga 71 (4 O) 3.40 0.43 -0.10", "Ga 39 (5 O) 3.41 0.02 0.00", "O 74 (Ga3) 3.58 -0.60 -0.07", "Ga 68 (5 O, was 6 O) 3.64 -0.27 -0.20", "Ga 59 (4 O) 3.65 0.08 0.01", "O 174 (Ga3) 3.68 -0.21 -0.10", "Ga 56 (4 O) 3.88 -0.23 -0.27", "O 93 (Ga3) 3.88 -0.07 -0.01", "Ga 66 (4 O) 3.93 -0.08 0.05"]}, "initial-state_shifts_in_r²SCAN_of_the_cell's_107_O_other_than_a_hydroxyl's": {"mean_change_from_the_perfect_film_of_the_13_within_4_Å_eV": -0.22, "greatest_eV": {"here": 1.18, "at_the_same_sites_in_the_perfect_film": 1.18}, "number_over_+0.8_eV": {"here": 2, "at_the_same_sites_in_the_perfect_film": 2}}, "rough_addition_to_the_shifts_beside_the_defect_if_it_were_alone,_with_no_background_or_free_carriers,_as_a_point_charge_in_the_film's_calculated_static_permittivity_eV": -0.24, "mean_seconds_for_one_hole_on_16_vCPUs,_with_the_last_two_starting_from_r²SCAN's_orbitals": {"the start in PBEsol": 280, "r²SCAN": 374, "LAK": 384, "HSE06": 2596}, "run_times": ["r²SCAN ground state, with core levels and field gradients, in VASP, 2 runs (180 to 181 atoms): 637 to 647 s each on 16 vCPUs (AMD EPYC, Intel Xeon).", "single points with a core hole in r²SCAN, then LAK, then HSE06, in VASP, 2 runs (181 atoms): 3,600 to 3,670 s each on 16 vCPUs (AMD EPYC, Intel Xeon).", "LAK ground state, with core levels and field gradients, in VASP (181 atoms): 656 s on 16 vCPUs (Intel Xeon).", "HSE06 ground state, with core levels and field gradients, in VASP (181 atoms): 3,061 s on 16 vCPUs (Intel Xeon)."]}